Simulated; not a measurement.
{"formula": "Cu3Sn", "space_group": "Cmcm", "property": "relaxed structure and ground state", "method": {"name": "B3LYP", "program": "dft", "in_general": "The crystal is relaxed with density functional theory in a plane-wave PAW code, using B3LYP, a hybrid functional that was fitted to molecules, with a fifth of exact exchange, with spin. DFT starts from a learned potential's guess (PET-MAD or PET-OMat) where that lies near the starting structure, and from the starting structure too where the guess goes far. A few collinear magnetic orders are tried wherever a moment survives, and the relaxation keeps the starting symmetry unless such an order lowers it. All this is at 0 K, for perfectly ordered crystals, without zero-point energy, spin–orbit coupling, a Hubbard U or long-range dispersion forces. Here r²SCAN relaxes each crystal first and searches its magnetic orders. B3LYP then relaxes it again on a coarser k-mesh, and its energy is corrected to the usual mesh by the change that r²SCAN shows between the two. In HSE06, where we tested it, that leaves an error of about 2 meV per atom in an insulator, and up to 20 in a metal. Where both functionals give a crystal no moments and a gap of over 0.15 eV, and r²SCAN shows that the coarser mesh displaces its structure, that is corrected in the same way."}, "notes": ["B3LYP began from r²SCAN's result, and ran on a coarser k-mesh. Its energy is corrected to the usual mesh by the change that r²SCAN shows between the two, which in a metal leaves it uncertain by 5 to 20 meV per atom."], "structure": {"cell": {"a": 5.5, "b": 49.972, "c": 4.439}, "sites": [["Cu", "4c", 0, 0.0293, 0.25], ["Cu", "4c", 0, 0.1293, 0.25], ["Cu", "4c", 0, 0.2292, 0.25], ["Cu", "4c", 0, 0.3298, 0.25], ["Cu", "4c", 0, 0.4302, 0.25], ["Cu", "8g", 0.237, 0.9841, 0.25], ["Cu", "8g", 0.2451, 0.5843, 0.25], ["Cu", "8g", 0.2452, 0.6843, 0.25], ["Cu", "8g", 0.2476, 0.7844, 0.25], ["Cu", "8g", 0.2466, 0.8844, 0.25], ["Sn", "4c", 0, 0.5337, 0.25], ["Sn", "4c", 0, 0.6338, 0.25], ["Sn", "4c", 0, 0.7341, 0.25], ["Sn", "4c", 0, 0.8335, 0.25], ["Sn", "4c", 0, 0.9334, 0.25]], "relaxed_in": "B3LYP", "starting_structure": "a measured one from the Crystallography Open Database", "before_relaxation": {"space_group": "Cmcm", "cell": {"a": 5.52, "b": 47.79, "c": 4.333}, "sites": [["Cu", "4c", 0, 0.0309, 0.25], ["Cu", "4c", 0, 0.1304, 0.25], ["Cu", "4c", 0, 0.2308, 0.25], ["Cu", "4c", 0, 0.3308, 0.25], ["Cu", "4c", 0, 0.4314, 0.25], ["Cu", "8g", 0.2385, 0.984, 0.25], ["Cu", "8g", 0.2466, 0.5841, 0.25], ["Cu", "8g", 0.2474, 0.6843, 0.25], ["Cu", "8g", 0.248, 0.784, 0.25], ["Cu", "8g", 0.2489, 0.8838, 0.25], ["Sn", "4c", 0, 0.5338, 0.25], ["Sn", "4c", 0, 0.6338, 0.25], ["Sn", "4c", 0, 0.7339, 0.25], ["Sn", "4c", 0, 0.8337, 0.25], ["Sn", "4c", 0, 0.9332, 0.25]]}}, "values": {"volume_Å3_per_atom": 15.25, "density_g_per_cm3": 8.42, "formation_energy_eV_per_atom": 0.064, "band_gap_eV": 0.0, "magnetic_order": "none"}, "measured": ["Measured at 293 K: a = 5.520 Å, b = 47.790 Å and c = 4.333 Å (Müller and Lidin, Acta Crystallographica B, 2014; COD 2310774). The relaxed volume is 6.7% larger. In the measured cell, the relaxed fractional coordinates put every atom within 0.08 Å of its measured place."], "notes_on_the_results": {"notes": ["Relaxed Cu₃Sn: space group Cmcm, 40 atoms in the primitive cell, 15.25 Å³ per atom, 8.42 g/cm³", "Neighbours: Cu1 and Cu4 have 8 Cu (6 at 2.61 to 2.69 and 2 at 3.06 to 3.09 Å) and 4 Sn at 2.76 to 2.90 Å [anticuboctahedron]. Cu2, Cu3 and Cu5 have 8 Cu (6 at 2.65 to 2.70 and 2 at 3.06 to 3.09 Å) and 4 Sn at 2.75 to 2.89 Å [anticuboctahedron]. Cu6, Cu7, Cu8, Cu9 and Cu10 have 8 Cu at 2.61 to 3.09 Å and 4 Sn at 2.77 to 2.88 Å [anticuboctahedron]. Sn1, Sn2, Sn3, Sn4 and Sn5 have 12 Cu at 2.75 to 2.90 Å [anticuboctahedron]. The shortest Sn–Sn distance is 3.88 Å.", "Formation energy: 0.064 eV per atom, from fcc Cu (space group Fm-3m) and grey Sn (space group Fd-3m).", "Magnetism: no moments. No lower state with moments came from a search in r²SCAN.", "r²SCAN had relaxed the crystal to 14.03 Å³ per atom.", "Band gap (B3LYP): none, so it is a metal."]}, "run_times": {"this_calculation": ["The learned potential PET-MAD, first guess at the structure, which DFT may not use (40 atoms): 15 s on 4 vCPUs (Intel Xeon).", "r²SCAN single point, 6 runs (40 atoms): from 14 s (56 k-points, light settings) to 2.2 min (180 k-points) on 16 vCPUs, summing to 4.9 min.", "r²SCAN single point (40 atoms, 12 k-points): 20 s on 4 vCPUs (AMD EPYC).", "r²SCAN relaxation, 2 runs (40 atoms, 4 steps): 34 s (70 k-points) and 60 s (196 k-points) on 16 vCPUs (AMD EPYC).", "B3LYP relaxation (40 atoms, 12 k-points, 7 steps): 18 min on 32 vCPUs (AMD EPYC).", "Together these used 11 vCPU-hours."]}}